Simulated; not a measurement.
{"formula": "Fe2SiO4", "space_group": "R-3", "property": "phonon spectrum", "method": {"name": "harmonic phonons by finite displacements in r²SCAN+U", "program": "The DFT code for the forces and phonopy 4.13 for the interpolation, with our own scripts for the force constants and sums", "known_error": "In our tests of r²SCAN on magnetic insulators, mostly with a U, the highest optical frequency at Γ, without any longitudinal shift, was typically 1% from the measured one and at worst 35% (17 crystals), and the entropy, which lacks the spins' part, up to 22% too low (4)."}, "notes": ["The force constants are from frozen waves at 4 distinct wavevectors, on a superlattice that is at least 11 Å across.", "Its magnetic state has less symmetry than its space group, as has any distortion that comes with it, which can split modes, and where it makes two kinds of one named point, the softer is listed.", "The LO–TO splitting is from Born charges and ε∞ found by perturbation theory with PBEsol+U, on the crystal as relaxed in PBEsol+U, with a U of 3.5 eV on Fe, so the longitudinal modes and the highest frequency are less sure than the rest.", "The optical frequencies at Γ are without the shift of the longitudinal modes.", "The sums over the modes are given whether or not the crystal survives to each temperature, and leave out anharmonicity, thermal expansion and the spins' part.", "An instability between the calculated wavevectors could be missed, as could a weak one to a uniform strain.", "The Debye temperature is that of a Debye spectrum with the same mean frequency, and can lie far from the usual one, which rests on the sound waves.", "The dispersion's lines are in the reciprocal axes of the conventional cell, and run from Γ up to the wave that doubles the primitive cell. A point with * is interpolated, which is least sure for the lowest branches, and can make a real mode imaginary. At ζ = 0 the longitudinal modes have their shift for that direction.", "Wavevectors q are in the reciprocal axes of the conventional cell.", "The remaining notes are on the crystal's structure and ground state.", "The measured crystal that matches it was made under high pressure, and may be only metastable at normal pressure.", "A real form can lie above another if it is made at high pressure or temperature. DFT can also misrank two forms, as r²SCAN puts rutile above anatase, and hcp Co above bcc.", "In our tests on oxides, the gap in r²SCAN with a U missed measured ones by 0.5 eV on average, and was about as often too wide as too narrow.", "r²SCAN+U can choose the wrong magnetic order, or give one to a crystal that really has none.", "With a U, an order of the d orbitals can distort a crystal far more than it really does."], "caution": "Some of these results are doubtful; see the notes after them.", "values": {"has_imaginary_modes": false, "highest_frequency_cm-1": 949, "optical_frequencies_at_gamma_cm-1": [141, 141, 144, 162, 162, 202, 202, 204, 218, 218, 281, 284, 284, 286, 297, 301, 301, 305, 330, 330, 362, 362, 364, 488, 488, 491, 498, 498, 560, 560, 563, 785, 785, 805, 808, 815, 815, 835, 838], "highest_longitudinal_frequency_at_gamma_cm-1": 945, "frequencies_at_zone_boundary_cm-1": {"q = (1/2, 0, 1/2)": [106, 118, 129, 131, 140, 171, 179, 183, 194, 201, 217, 223, 248, 250, 265, 291, 308, 325, 331, 333, 338, 343, 345, 367, 390, 404, 452, 466, 474, 484, 539, 544, 559, 560, 791, 799, 808, 816, 818, 823, 843, 935], "q = (0, 0, 3/2)": [116, 116, 127, 127, 140, 171, 171, 197, 197, 213, 218, 252, 252, 254, 277, 277, 319, 324, 330, 336, 336, 339, 351, 351, 386, 386, 461, 461, 483, 483, 542, 549, 558, 558, 794, 794, 803, 807, 807, 828, 843, 949], "q = (0, 1/2, 1)": [128, 135, 146, 148, 166, 172, 178, 185, 203, 208, 230, 240, 246, 252, 262, 284, 297, 301, 307, 320, 329, 331, 374, 378, 442, 443, 452, 453, 474, 475, 529, 531, 550, 558, 780, 799, 811, 816, 827, 832, 891, 892]}, "dispersion_cm-1": {"(ζ, 0, 0)": {"ζ = 0": [0, 0, 0, 141, 141, 144, 162, 162, 202, 204, 205, 218, 218, 281, 284, 284, 286, 297, 301, 305, 330, 330, 362, 362, 364, 392, 488, 491, 491, 498, 514, 560, 560, 563, 785, 785, 805, 808, 815, 835, 838, 929], "ζ = 3/4*": [103, 117, 139, 148, 163, 166, 176, 177, 193, 201, 224, 227, 253, 265, 272, 284, 298, 311, 321, 324, 338, 341, 350, 357, 390, 420, 459, 472, 476, 482, 528, 554, 555, 558, 787, 792, 805, 810, 827, 835, 847, 929], "ζ = 3/2": [128, 135, 146, 148, 166, 172, 178, 185, 203, 208, 230, 240, 246, 252, 262, 284, 297, 301, 307, 320, 329, 331, 374, 378, 442, 443, 452, 453, 474, 475, 529, 531, 550, 558, 780, 799, 811, 816, 827, 832, 891, 892]}, "(ζ, ζ, 0)": {"ζ = 0": [0, 0, 0, 141, 141, 144, 162, 162, 202, 204, 205, 218, 218, 281, 284, 284, 286, 297, 301, 305, 330, 330, 362, 362, 364, 392, 488, 491, 491, 498, 514, 560, 560, 563, 785, 785, 805, 808, 815, 835, 838, 929], "ζ = 1/3*": [136, 138, 146, 149, 160, 161, 167, 176, 198, 207, 218, 228, 236, 269, 280, 293, 306, 313, 320, 322, 330, 334, 342, 363, 419, 436, 457, 462, 467, 475, 540, 543, 549, 553, 797, 802, 809, 810, 820, 833, 863, 911], "ζ = 1/2": [128, 135, 146, 148, 166, 172, 178, 185, 203, 208, 230, 240, 246, 252, 262, 284, 297, 301, 307, 320, 329, 331, 374, 378, 442, 443, 452, 453, 474, 475, 529, 531, 550, 558, 780, 799, 811, 816, 827, 832, 891, 892]}, "(0, 0, ζ)": {"ζ = 0": [0, 0, 0, 141, 141, 144, 162, 162, 202, 202, 206, 218, 218, 281, 284, 284, 286, 298, 301, 301, 330, 330, 362, 362, 364, 396, 488, 488, 498, 498, 512, 560, 560, 563, 785, 785, 805, 808, 815, 815, 838, 945], "ζ = 3/4*": [64, 69, 137, 142, 144, 148, 178, 178, 191, 197, 222, 228, 238, 251, 280, 283, 297, 311, 312, 321, 335, 335, 355, 369, 380, 380, 477, 478, 490, 491, 518, 558, 559, 565, 786, 791, 796, 811, 813, 831, 835, 947], "ζ = 3/2": [116, 116, 127, 127, 140, 171, 171, 197, 197, 213, 218, 252, 252, 254, 277, 277, 319, 324, 330, 336, 336, 339, 351, 351, 386, 386, 461, 461, 483, 483, 542, 549, 558, 558, 794, 794, 803, 807, 807, 828, 843, 949]}}, "density_of_states": {"bin_width_cm-1": 50, "percent_of_modes": [0, 1, 7, 14, 8, 9, 14, 5, 3, 9, 4, 5, 0, 0, 0, 4, 11, 1, 2]}, "mean_frequency_cm-1": 411, "mean_frequency_by_element_cm-1": {"Fe": 207, "Si": 562, "O": 475}, "debye_temperature_of_the_mean_frequency_K": 788, "widest_gap_cm-1": 214, "branch_groups": [{"branches": 30, "range_cm-1": [0, 498], "kinetic_energy_percent": {"O": 51, "Fe": 39}}, {"branches": 4, "range_cm-1": [512, 566], "kinetic_energy_percent": {"O": 82, "Si": 15}}, {"branches": 8, "range_cm-1": [780, 949], "kinetic_energy_percent": {"O": 67, "Si": 33}}], "zero_point_energy_meV_per_atom": 76.4, "vibrational_free_energy_meV_per_atom": {"50 K": 76, "100 K": 75, "200 K": 68, "298 K": 55, "600 K": -21, "1000 K": -176}, "vibrational_entropy_J_per_K_mol_atoms": {"50 K": 0.6, "100 K": 3.2, "200 K": 10.2, "298 K": 16.6, "600 K": 30.9, "1000 K": 42.9}, "isochoric_heat_capacity_J_per_K_mol_atoms": {"50 K": 1.7, "100 K": 6.5, "200 K": 13.9, "298 K": 17.9, "600 K": 22.6, "1000 K": 24.0}, "isochoric_specific_heat_at_298_K_J_per_g_K": 0.615, "mean_on_site_force_constant_N_per_m": {"Fe": 165, "Si": 637, "O": 257}, "rms_displacement_along_one_axis_at_298_K_Å": {"Fe": 0.072, "Si": 0.061, "O": 0.076}, "rms_displacement_along_one_axis_at_0_K_Å": {"Fe": 0.041, "Si": 0.039, "O": 0.054}, "rms_displacement_by_axis_at_298_K_Å": {"Fe": {"c": 0.07, "perpendicular to c": 0.073}, "Si": {"c": 0.062, "perpendicular to c": 0.06}, "O": {"c": 0.078, "perpendicular to c": 0.075}}}, "measured": ["The measured heat capacity is 18.73 J/(K·mol of atoms), at 298 K, by calorimetry (Yong et al., Physics and Chemistry of Minerals, 2007).", "The measured standard entropy is 20.03 J/(K·mol of atoms), at 298 K, from heat capacities above 5 K (Yong et al., Physics and Chemistry of Minerals, 2007).", "A measured heat capacity is at constant pressure, and so tends to lie above one at constant volume. It also includes any share of the spins and of the conduction electrons.", "A measured entropy includes any share of the spins and of the conduction electrons, and what expansion adds, which a value at a fixed volume leaves out.", "Measured on Fe2SiO4 (α, Pnma): Debye temperature 512 K (298 K, from elastic constants).", "Measured on Fe2SiO4 (olivine, Pnma): Debye temperature 700 K (calorimetric, approximate value).", "Measured on Fe2SiO4 (fayalite, Pnma): heat capacity 19.01 J/(K·mol of atoms) (presumably 298 K).", "Measured on Fe2SiO4 (Pnma): heat capacity 31.75 cal/(mol K), or 18.98 J/(K·mol of atoms) (298 K).", "Measured on Fe2SiO4 (Pnma): highest zone-centre phonon 947 cm⁻¹ (293 K, polarized Raman spectroscopy).", "Measured on Fe2SiO4 (fayalite, Pnma): standard entropy 148.32 J/(mol K), or 21.189 J/(K·mol of atoms) (298.15 K).", "Measured on Fe2SiO4 (fayalite, Pnma): standard entropy 35.4 cal/(mol K), or 21.2 J/(K·mol of atoms) (298 K).", "Measured on Fe2SiO4 (fayalite, Pnma): standard entropy 148.32 J/(mol K) (298.15 K)."], "structure": {"cell": {"a": 5.819, "c": 14.362}, "sites": [["Fe", "3a", 0, 0, 0], ["Fe", "9d", 0.5, 0, 0.5], ["Si", "6c", 0, 0, 0.375], ["O", "6c", 0, 0, 0.2604], ["O", "18f", 0.0243, 0.5063, 0.2529]], "relaxed_in": "r²SCAN+U (U = 2.5 eV on Fe)", "starting_structure": "a measured one from the Crystallography Open Database"}, "ground_state": {"method": "r²SCAN+U", "program": "dft", "energy_above_hull_meV_per_atom": 16, "magnetic_order": "antiferromagnetic"}, "notes_on_the_results": {"notes": ["The zone's boundary is listed only where a wave doubles the cell. The softest mode there has 52% of its kinetic energy on Fe, 35% on O and 13% on Si. Fe moves furthest.", "The forces are those of its calculated antiferromagnetic order at 0 K.", "Its d or f orbitals are ordered, and how its modes split depends on which of their states the search found.", "The remaining notes are on the crystal's structure and ground state.", "The crystal's structure is within 0.1 Å of space group Fd-3m.", "The crystal's relaxation began in space group Fd-3m with 14 atoms in the primitive cell, and didn't keep that symmetry.", "The crystal lies 16 meV per atom above another structure of this formula, a measured one (COD 9000469) in space group Pnma.", "The lowest calculated mixture of competing phases rests on the fitted energy of Fe, with which that metal's compounds are usually off by 0.1 eV for each of its atoms, and seldom by over 0.3. Alloys and other metal-rich compounds of Fe are left out in r²SCAN+U, and one of them might lower the mixture."]}, "run_times": {"this_property": ["r²SCAN+U single point, 127 runs (spin-polarised): from 17 s (28 atoms, 64 k-points) to 4.0 min (56 atoms, 32 k-points) on 16 vCPUs (AMD EPYC), summing to 4.4 h.", "PBEsol+U single point, 2 runs (28 atoms, 32 k-points, spin-polarised): 20 s each on 4 vCPUs (AMD EPYC).", "PBEsol+U search for the lowest filling of the orbitals (28 atoms, 16 k-points, spin-polarised, light settings): 1.8 min on 4 vCPUs (AMD EPYC).", "PBEsol+U relaxation, 2 runs (28 atoms, spin-polarised): 24 s (32 k-points, 8 steps) and 24 s (196 k-points, 2 steps) on 16 vCPUs (AMD EPYC).", "PBEsol+U single point with band energies, 2 runs (28 atoms, 196 k-points, spin-polarised): 39 s (bands at 51 k-points) and 39 s (bands at 40 k-points) on 16 vCPUs (AMD EPYC).", "PBEsol+U DFPT permittivity and Born charges with their ground state (28 atoms, 64 k-points, 128-point k-mesh for the field's response in a reduced basis, spin-polarised): 8.8 min on 16 vCPUs (AMD EPYC).", "phonopy, phonon spectrum and thermal properties from given force constants (14 atoms): 7 s on 4 vCPUs (AMD EPYC).", "phonopy, phonon density of states from given force constants (14 atoms): 4 s on 4 vCPUs (AMD EPYC).", "phonopy, phonon dispersion from given force constants (14 atoms): 1 s on 4 vCPUs (AMD EPYC).", "Together these used 74 vCPU-hours."]}}